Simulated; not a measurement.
{"material": "amorphous SiO₂/largely crystalline HfO₂ with an oxide layer of 50% Al and 50% Bi", "family": "dipole layers between amorphous silica and largely crystalline hafnia", "design": {"dopant": "Bi", "codopant": "Al", "share": 50}, "added_cations_1e14_per_cm2": {"Al": 3.63, "Bi": 3.63}, "method": "Learned potentials made this structure. NEP89 quenched the two films, and PET-MAD relaxed them, and then, with every mass set to 25 u, melted the middle of the stack at 5000 K, held it at 3200 K for 4.5 ps, cooled it to 1400 K in 9 ps and then to 100 K, and relaxed it. r²SCAN at 500 eV (PAW, Γ point, dipole correction) then relaxed it for up to 12 steps, towards 0.12 eV/Å. Atoms tagged 0 stayed where the potentials put them, and those tagged 2 moved as one body. The undoped stacks' and crystalline oxides' values were calculated beforehand in the DFT code, with the same PAW files. A threshold shift is the vacuum step of a blank, which is the same stack with a layer of HfO₂, less this stack's.", "check_against_measurements": "This method missed its check: for six elements, differences between mean shifts were 0.32 V off, where 0.25 was allowed and predicting no change gives 0.44. That supports a large change's direction, and not its size. The other quantities are unchecked. Measured with Al alone, in other stacks: +40 mV for each 10¹⁴/cm² (Suarez-Segovia et al., IEEE Electron Device Letters), and +0.12 V for 0.56 nm of its oxide (Zheng et al., IEEE Transactions on Electron Devices, 2022). No measured shift was compared for Bi.", "limits": "There is no silicon channel, gate metal or fixed charge, and the layer was put at the interface by hand. The potentials have no explicit long-range electrostatics. PET-MAD's energies favour large dipoles more than r²SCAN's do, so it probably exaggerates differences between layers. The slab's free faces can set its gap. The melt's height is fixed by an assumed volume for each oxide, which the added thickness mostly repeats.", "note": "This is one small glass. Its step scatters from glass to glass by 0.6 to 1.2 V, depending on the layer, so only the mean of many is a prediction. A state's shares are as the DFT code divides it among the atoms, and another division would give other shares.", "zero_of_the_shifts": "The blank only adds HfO₂ to HfO₂, which should shift nothing, yet its vacuum step lies 0.26 ± 0.05 V from that of the stack with no layer, for an unknown cause. So the zero of these shifts is unsure by about that much, and those from the blank were mostly more negative than the measured ones.", "threshold_shift_of_all_cells_V": {"mean": -0.333, "standard_error": 0.073, "cells": 126, "mean_from_the_stack_with_no_layer": -0.07}, "r2SCAN": {"vacuum_step_hafnia_less_silica_eV": -1.349, "slab_gap_eV": 3.538, "highest_filled_state_shares": {"O": 0.85, "Si": 0.01, "Hf": 0.03, "Al": 0.01, "Bi": 0.11}, "lowest_empty_state_shares": {"O": 0.44, "Si": 0.0, "Hf": 0.11, "Al": 0.01, "Bi": 0.44}, "threshold_shift_V": 0.082, "largest_force_left_eV_per_angstrom": 0.074, "dopants": {"Al": {"effective_coordination_number": 3.95, "oxygen_bond_angstrom": 1.772, "share_of_its_oxygens_on_Si": 0.31, "share_of_its_oxygens_on_Hf": 0.62}, "Bi": {"effective_coordination_number": 3.8, "oxygen_bond_angstrom": 2.241, "share_of_its_oxygens_on_Si": 0.19, "share_of_its_oxygens_on_Hf": 0.75}}, "Si_O_Si_bridges": 43, "oxygens_on_one_Si": 9, "O_O_bonds": 0}, "structure_from_the_learned_potentials": {"cell_angstrom": [10.5, 10.5, 29.0], "elements": "O O Si O O O O O O Si Si O Si Si Si O O O Si O O O Si O O O Si Si O O Si O O O Si O Si O O Si O O O O O Si O Si O Si Si O O Si Si Si O O O O O Si O O O O Si Si O O O O Hf O O Hf Hf O O Hf O O O Hf O O O O O O O O O Hf O O O Hf Hf O O Hf O Hf O O Hf O Hf O Hf O O O Hf O Hf Hf O O O O O Hf Hf O Hf Hf Hf Hf O O O O O O Hf O O O O Hf O O Al O Bi O Al O O O O Bi O Al O Al O O O Bi O Bi", "tags": "01111011100000101111101111100001011011100010001001100011011011101101010121122121111122211211222211222111122221212111122222112112111111221122222211111111111111111111", "positions_angstrom": [[4.499, 5.243, 8.047], [2.057, 2.609, 9.644], [6.385, 4.806, 11.273], [3.604, 2.873, 18.249], [2.822, 8.818, 12.076], [5.368, 9.921, 7.876], [6.173, 5.204, 12.947], [0.754, 1.259, 11.512], [9.516, 4.976, 10.961], [0.792, 3.009, 8.697], [7.914, 2.068, 6.423], [8.447, 5.785, 8.556], [2.76, 0.124, 5.682], [0.438, 2.083, 5.912], [8.698, 6.105, 10.113], [2.792, 8.955, 5.269], [0.89, 5.788, 12.434], [9.343, 7.57, 10.223], [9.895, 5.123, 12.57], [7.206, 6.083, 10.767], [1.422, 8.101, 9.986], [0.823, 3.657, 5.528], [2.942, 8.411, 10.502], [6.217, 1.167, 9.86], [6.619, 7.815, 13.614], [8.51, 1.196, 11.302], [2.103, 2.137, 11.221], [3.788, 9.513, 8.07], [1.086, 4.467, 7.978], [6.609, 2.054, 5.418], [2.963, 7.455, 6.1], [4.01, 7.215, 10.091], [4.731, 3.863, 5.792], [7.066, 3.372, 11.159], [3.982, 5.65, 9.597], [4.02, 1.155, 5.264], [2.193, 5.03, 11.819], [0.226, 8.584, 12.242], [4.567, 5.773, 14.954], [8.201, 5.135, 7.099], [9.337, 1.757, 5.67], [6.716, 5.608, 6.53], [10.069, 10.075, 10.03], [8.079, 3.522, 7.127], [2.84, 0.066, 7.302], [6.01, 0.874, 8.292], [4.993, 4.756, 10.509], [5.057, 2.26, 5.95], [9.622, 5.495, 6.329], [9.949, 1.131, 10.557], [6.975, 1.728, 11.194], [3.342, 8.028, 7.577], [1.396, 0.926, 5.222], [5.08, 5.308, 6.518], [1.561, 8.792, 13.215], [4.569, 4.81, 13.678], [7.493, 1.018, 7.613], [3.456, 1.462, 11.684], [3.514, 5.492, 12.645], [1.676, 6.366, 6.117], [2.509, 5.251, 10.218], [7.299, 6.374, 13.787], [9.989, 2.457, 9.565], [4.261, 6.503, 5.719], [3.49, 9.664, 9.648], [8.754, 6.186, 13.102], [0.707, 5.04, 6.466], [0.011, 8.615, 10.624], [0.707, 1.94, 7.494], [1.892, 3.488, 12.098], [5.08, 1.998, 7.563], [6.193, 1.266, 12.5], [9.098, 4.711, 22.239], [7.396, 2.731, 18.277], [5.548, 2.328, 19.845], [3.846, 2.124, 23.344], [7.346, 2.125, 23.346], [9.0, 1.219, 14.934], [5.595, 6.073, 23.719], [0.473, 0.174, 15.866], [2.104, 10.267, 19.853], [5.716, 7.603, 19.768], [9.021, 7.642, 19.838], [9.183, 9.188, 18.322], [0.342, 8.847, 21.963], [9.099, 3.268, 23.768], [3.846, 8.846, 21.96], [4.383, 0.243, 17.922], [0.909, 2.124, 15.57], [3.85, 6.125, 21.76], [5.672, 10.241, 20.116], [10.397, 0.349, 17.962], [7.34, 8.845, 21.961], [9.091, 9.959, 22.246], [7.344, 6.126, 21.76], [9.092, 0.825, 23.718], [2.088, 5.516, 19.731], [0.159, 6.484, 19.593], [5.594, 9.963, 22.249], [7.351, 3.596, 21.952], [2.095, 3.266, 23.762], [0.433, 1.367, 19.691], [4.254, 5.365, 17.969], [5.522, 3.735, 18.312], [7.056, 5.346, 17.948], [0.346, 6.127, 21.759], [5.599, 4.713, 22.237], [5.595, 0.828, 23.725], [0.343, 7.37, 23.349], [9.017, 10.262, 20.098], [3.845, 7.371, 23.349], [6.684, 0.014, 15.455], [9.09, 8.514, 23.773], [5.628, 5.024, 20.122], [7.416, 1.607, 16.438], [2.137, 10.008, 16.791], [7.374, 6.458, 19.668], [0.344, 2.123, 23.343], [2.094, 6.071, 23.715], [3.848, 3.595, 21.95], [2.094, 0.824, 23.716], [0.342, 0.876, 21.759], [7.387, 0.107, 18.013], [7.371, 1.234, 19.744], [7.341, 7.37, 23.35], [0.631, 8.217, 18.565], [9.203, 3.806, 18.312], [2.094, 9.958, 22.244], [5.557, 9.117, 18.336], [4.035, 6.422, 19.611], [5.364, 7.85, 16.626], [4.148, 0.423, 14.325], [2.124, 2.267, 20.242], [3.542, 8.191, 18.692], [3.852, 0.876, 21.762], [2.094, 8.514, 23.772], [3.768, 1.307, 19.694], [10.368, 5.491, 17.925], [7.342, 0.876, 21.762], [0.346, 3.596, 21.948], [5.591, 8.517, 23.778], [2.098, 4.71, 22.237], [9.095, 6.073, 23.717], [5.597, 3.27, 23.764], [2.122, 9.21, 18.387], [9.364, 9.307, 16.14], [2.075, 4.33, 17.7], [7.484, 7.912, 17.918], [9.902, 2.8, 14.932], [8.881, 3.242, 16.343], [9.146, 2.351, 19.896], [9.838, 3.846, 13.536], [5.669, 2.578, 16.475], [4.327, 7.95, 14.64], [9.022, 5.062, 20.064], [4.548, 1.55, 13.033], [0.537, 2.984, 18.349], [6.743, 6.698, 16.764], [7.404, 6.014, 15.333], [1.089, 10.086, 14.069], [2.137, 7.737, 14.294], [8.151, 9.724, 14.289], [4.499, 3.229, 13.742], [3.656, 1.355, 16.094]]}, "structure_after_r2SCAN": {"cell_angstrom": [10.5, 10.5, 29.0], "elements": "O O Si O O O O O O Si Si O Si Si Si O O O Si O O O Si O O O Si Si O O Si O O O Si O Si O O Si O O O O O Si O Si O Si Si O O Si Si Si O O O O O Si O O O O Si Si O O O O Hf O O Hf Hf O O Hf O O O Hf O O O O O O O O O Hf O O O Hf Hf O O Hf O Hf O O Hf O Hf O Hf O O O Hf O Hf Hf O O O O O Hf Hf O Hf Hf Hf Hf O O O O O O Hf O O O O Hf O O Al O Bi O Al O O O O Bi O Al O Al O O O Bi O Bi", "tags": "01111011100000101111101111100001011011100010001001100011011011101101010121122121111122211211222211222111122221212111122222112112111111221122222211111111111111111111", "positions_angstrom": [[4.499, 5.243, 8.047], [2.062, 2.624, 9.632], [6.431, 4.836, 11.228], [3.578, 3.168, 18.016], [2.802, 8.81, 12.043], [5.368, 9.921, 7.876], [6.231, 5.274, 12.882], [0.774, 1.315, 11.514], [9.587, 5.088, 10.865], [0.792, 3.009, 8.697], [7.914, 2.068, 6.423], [8.447, 5.785, 8.556], [2.76, 0.124, 5.682], [0.438, 2.083, 5.912], [8.708, 6.193, 10.068], [2.792, 8.955, 5.269], [0.949, 5.867, 12.384], [9.317, 7.673, 10.134], [9.93, 5.263, 12.466], [7.224, 6.132, 10.728], [1.426, 8.099, 9.938], [0.823, 3.657, 5.528], [2.941, 8.403, 10.474], [6.232, 1.188, 9.853], [6.623, 7.952, 13.365], [8.536, 1.194, 11.277], [2.128, 2.18, 11.209], [3.788, 9.513, 8.07], [1.086, 4.467, 7.978], [6.609, 2.054, 5.418], [2.963, 7.455, 6.1], [4.025, 7.218, 10.084], [4.731, 3.863, 5.792], [7.124, 3.404, 11.125], [4.004, 5.652, 9.587], [4.02, 1.155, 5.264], [2.233, 5.065, 11.795], [0.204, 8.606, 12.177], [4.643, 5.87, 14.869], [8.201, 5.135, 7.099], [9.337, 1.757, 5.67], [6.716, 5.608, 6.53], [10.142, 10.136, 9.974], [8.079, 3.522, 7.127], [2.84, 0.066, 7.302], [6.01, 0.874, 8.292], [5.032, 4.763, 10.485], [5.057, 2.26, 5.95], [9.622, 5.495, 6.329], [9.984, 1.165, 10.546], [7.017, 1.761, 11.16], [3.342, 8.028, 7.577], [1.396, 0.926, 5.222], [5.08, 5.308, 6.518], [1.523, 8.839, 13.16], [4.639, 4.886, 13.614], [7.493, 1.018, 7.613], [3.497, 1.505, 11.614], [3.553, 5.557, 12.603], [1.676, 6.366, 6.117], [2.536, 5.246, 10.193], [7.334, 6.547, 13.621], [9.988, 2.491, 9.564], [4.261, 6.503, 5.719], [3.493, 9.668, 9.645], [8.801, 6.344, 12.965], [0.707, 5.04, 6.466], [0.025, 8.659, 10.56], [0.707, 1.94, 7.494], [1.936, 3.526, 12.099], [5.08, 1.998, 7.563], [6.247, 1.29, 12.473], [9.07, 5.019, 22.005], [7.372, 3.014, 18.067], [5.518, 2.624, 19.624], [3.818, 2.432, 23.11], [7.318, 2.433, 23.112], [8.972, 1.409, 14.755], [5.567, 6.381, 23.485], [0.428, 0.369, 15.677], [2.082, 10.561, 19.63], [5.687, 7.894, 19.542], [8.988, 7.929, 19.604], [9.139, 9.458, 18.112], [0.314, 9.156, 21.729], [9.071, 3.577, 23.534], [3.818, 9.155, 21.726], [4.36, 0.528, 17.705], [0.9, 2.292, 15.346], [3.822, 6.433, 21.527], [5.644, 10.535, 19.883], [10.365, 0.612, 17.743], [7.312, 9.154, 21.727], [9.063, 10.268, 22.012], [7.316, 6.435, 21.527], [9.064, 1.133, 23.484], [2.053, 5.809, 19.497], [0.126, 6.771, 19.359], [5.566, 10.271, 22.015], [7.323, 3.905, 21.718], [2.067, 3.574, 23.528], [0.408, 1.662, 19.457], [4.226, 5.657, 17.756], [5.499, 4.008, 18.079], [7.014, 5.62, 17.734], [0.318, 6.436, 21.525], [5.571, 5.021, 22.003], [5.567, 1.136, 23.491], [0.315, 7.678, 23.115], [8.99, 10.56, 19.879], [3.817, 7.679, 23.115], [6.65, 0.235, 15.306], [9.062, 8.823, 23.539], [5.606, 5.32, 19.896], [7.382, 1.86, 16.236], [2.116, 10.278, 16.602], [7.34, 6.743, 19.445], [0.316, 2.432, 23.109], [2.066, 6.379, 23.481], [3.82, 3.903, 21.717], [2.066, 1.132, 23.482], [0.314, 1.184, 21.526], [7.368, 0.38, 17.812], [7.348, 1.528, 19.522], [7.313, 7.679, 23.116], [0.609, 8.505, 18.366], [9.178, 4.088, 18.096], [2.066, 10.266, 22.01], [5.53, 9.395, 18.11], [4.013, 6.711, 19.389], [5.317, 8.098, 16.399], [4.126, 0.477, 14.223], [2.098, 2.563, 20.009], [3.516, 8.477, 18.48], [3.824, 1.184, 21.528], [2.066, 8.822, 23.538], [3.746, 1.607, 19.467], [10.321, 5.784, 17.699], [7.314, 1.185, 21.528], [0.318, 3.904, 21.715], [5.563, 8.826, 23.544], [2.07, 5.018, 22.003], [9.067, 6.381, 23.483], [5.569, 3.579, 23.53], [2.096, 9.484, 18.189], [9.318, 9.518, 15.946], [2.061, 4.638, 17.476], [7.431, 8.192, 17.696], [9.886, 2.964, 14.767], [8.871, 3.468, 16.141], [9.131, 2.648, 19.676], [9.808, 3.964, 13.37], [5.647, 2.83, 16.271], [4.306, 8.06, 14.431], [8.989, 5.353, 19.842], [4.59, 1.596, 12.954], [0.518, 3.278, 18.109], [6.704, 6.962, 16.559], [7.456, 6.274, 15.179], [1.066, 10.184, 13.927], [2.1, 7.827, 14.282], [8.087, 9.941, 14.103], [4.562, 3.296, 13.633], [3.602, 1.567, 15.896]]}, "run_times": ["melt and quench of 2 cells with the learned potential PET-MAD, 64 runs (164 atoms): 3,528 to 5,524 s each on 4 vCPUs (AMD EPYC).", "r²SCAN relaxation, 128 runs (164 atoms): 132 to 892 s each on 16 vCPUs (AMD EPYC, Intel Xeon).", "HSE06 single point, 4 runs (164 atoms): 434 to 742 s each on 16 vCPUs (AMD EPYC, Intel Xeon)."]}